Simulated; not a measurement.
{"formula": "Pt3Ga", "space_group": "Pm-3m", "property": "electron–phonon coupling and superconductivity", "method": {"name": "An attempt at harmonic phonons and their coupling to the electrons by linear response in PBEsol, with spin–orbit coupling", "program": "dft", "known_error": "In our tests on 11 heavy superconductors it gave 0.4 to 3.4 times the measured transition temperatures, and typically 0.8 times."}, "notes": ["The second relaxation has no spin–orbit coupling.", "It's in PBEsol since we don't run r²SCAN's linear response with spin–orbit coupling.", "The remaining notes are on the crystal's structure and ground state.", "A real form can lie above another if it is made at high pressure or temperature. DFT can also misrank two forms, as r²SCAN puts rutile above anatase, and hcp Co above bcc."], "values": {"electron_phonon_coupling_lambda": null, "superconducting_temperature_K": null}, "structure": {"cell": {"a": 3.908}, "sites": [["Pt", "3c", 0, 0.5, 0.5], ["Ga", "1a", 0, 0, 0]], "relaxed_in": "r²SCAN", "starting_structure": "a calculated one from the Materials Project"}, "ground_state": {"method": "r²SCAN", "program": "dft", "energy_above_hull_meV_per_atom": 21, "magnetic_order": "none"}, "notes_on_the_results": {"notes": ["No value is given. In PBEsol it has an imaginary harmonic phonon, of 3.6i meV at q = (0.5, 0.5, 0.5) in the reciprocal axes of the cell that is given. The crystal may distort, or be held by its atoms' own motion, or the functional may be wrong. A mode this small can also come from too few k-points. Over the three modes of that frequency, Pt has 100% of the atoms' mean square displacement. Of the mean square motion between Pt and its nearest neighbours (Pt and Ga), 10% is along the bonds and the rest across them. There were 2 runs, in which the phonons' mesh, the k-points and the Fermi surface's mesh stood for supercells of the following widths. At 12, 35 and 101 Å, some phonons came out imaginary between the calculated wavevectors. At 13, 40 and 121 Å, a calculated phonon was imaginary, at 3.6i meV. For the linear response, the crystal was first relaxed again in PBEsol, where its volume is 1.4% smaller.", "The remaining notes are on the crystal's structure and ground state.", "The crystal lies 21 meV per atom above another structure of this formula, a measured one (COD 1523390) in space group P4/mbm."]}, "run_times": {"this_property": ["PBEsol single point (4 atoms, 128 k-points): 3 s on 4 vCPUs (Intel Xeon).", "PBEsol relaxation, 2 runs (4 atoms): 6 s (686 k-points, 5 steps) and 9 s (3,456 k-points, 4 steps) on 4 vCPUs (Intel Xeon).", "PBEsol+SOC DFPT electron–phonon coupling with its ground state, Boltzmann resistivity and Eliashberg equations, completed despite an imaginary phonon (4 atoms, 9×9×9 k-mesh, 3×3×3 q-mesh, 26×26×26 fine k- and q-mesh): 5.0 min on 60 vCPUs (Intel Xeon).", "PBEsol+SOC DFPT electron–phonon coupling with its ground state, Boltzmann resistivity and Eliashberg equations, stopped early after an imaginary phonon (4 atoms, 864 k-points, 32-point q-mesh): 1.7 min on 60 vCPUs (Intel Xeon).", "Together these used 6.8 vCPU-hours."]}}